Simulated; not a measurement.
{"formula": "CsInPu2Cl8", "space_group": "P2/m", "property": "electric field gradients and quadrupole couplings", "method": {"name": "r²SCAN+U (U = 1 eV on Pu)", "program": "dft", "known_error": "In our tests on 74 crystals, none a known magnet or with a U, 83 quadrupole couplings lay typically 10% from the measured ones, but small ones can be far off, and in four salts with nearly degenerate d orbitals Fe's Mössbauer splittings were mostly 1.6 to 3 times too large."}, "notes": ["The gradients are for atoms at rest. Vzz is the tensor's principal value of largest size. A coupling is the size of eQVzz/h, for the isotope's tabulated quadrupole moment Q (Stone, IAEA, INDC(NDS)-0833, 2021). A site's number counts its element's sites in the structure's order.", "Spin–orbit coupling is left out, which can move the gradients at and beside In and Pu. In our tests it moved some heavy elements' by next to nothing, and Bi's in Bi₂Se₃ by over half.", "The gradients are those of the magnetic state, whose order, uneven filling of the orbitals or slight distortion can give a site a gradient or an asymmetry that the structure's symmetry forbids. Where it makes a site's atoms differ, the largest is given. An NQR line leaves out the hyperfine field of that order, which would split it.", "The remaining notes are on the crystal's structure and ground state.", "With spin–orbit coupling a gap in r²SCAN+U is usually too narrow, so it needn't be nearer the real one than the gap without.", "r²SCAN+U can choose the wrong magnetic order, or give one to a crystal that really has none."], "caution": "Some of these results are doubtful; see the notes after them.", "values": {"sites": {"Cs": {"Vzz_1e21_V_per_m2": -6.31, "asymmetry": 0.46, "isotope": "133Cs", "quadrupole_coupling_size_MHz": 0.523, "highest_NQR_line_MHz": 0.11}, "In": {"Vzz_1e21_V_per_m2": 4.18, "asymmetry": 0.98, "isotope": "115In", "quadrupole_coupling_size_MHz": 77.9, "highest_NQR_line_MHz": 11.9}, "Pu": {"Vzz_1e21_V_per_m2": null}, "Cl1": {"Vzz_1e21_V_per_m2": -4.64, "asymmetry": 0.74, "Vzz_axis": "at 86° to its shortest bond (to Pu)", "isotope": "35Cl", "quadrupole_coupling_size_MHz": 9.16, "highest_NQR_line_MHz": 4.98}, "Cl2": {"Vzz_1e21_V_per_m2": -6.01, "asymmetry": 0.14, "Vzz_axis": "at 84° to its shortest bond (to Pu)", "isotope": "35Cl", "quadrupole_coupling_size_MHz": 11.9, "highest_NQR_line_MHz": 5.96}, "Cl3": {"Vzz_1e21_V_per_m2": 5.55, "asymmetry": 0.13, "Vzz_axis": "at 12° to its shortest bond (to Pu)", "isotope": "35Cl", "quadrupole_coupling_size_MHz": 11.0, "highest_NQR_line_MHz": 5.5}}}, "structure": {"cell": {"a": 6.362, "b": 8.666, "c": 7.852, "beta": 90.45}, "sites": [["Cs", "1a", 0, 0, 0], ["In", "1b", 0, 0.5, 0], ["Pu", "2l", 0.5, 0.2542, 0.5], ["Cl", "2m", 0.2682, 0, 0.6132], ["Cl", "2n", 0.2625, 0.5, 0.6237], ["Cl", "4o", 0.2824, 0.2682, 0.2085]], "relaxed_in": "r²SCAN+U (U = 1 eV on Pu)", "starting_structure": "a calculated one from the Alexandria database"}, "ground_state": {"method": "r²SCAN+U", "program": "dft", "energy_above_hull_meV_per_atom": 73, "magnetic_order": "antiferromagnetic"}, "notes_on_the_results": {"notes": ["In 10²¹ V/m², Vzz comes out as +35.0 (asymmetry 0.84) at Pu. That isn't given as a value, since the f shell may be partly filled, and this calculation can't be relied on for which of its orbitals are filled.", "By Löwdin's projections, Cl1's p orbital along the axis of Vzz holds 1.85 electrons, and the two across it 1.77 each on average; Cl2's p orbital along the axis of Vzz holds 1.86 electrons, and the two across it 1.77 each on average; Cl3's p orbital along the axis of Vzz holds 1.73 electrons, and the two across it 1.85 each on average. These counts move charge from anions to cations, so they compare only between sites with like neighbours, and to about 0.03 electron. In our tests an imbalance of under 0.2 electron followed the gradient poorly.", "Where the asymmetry is near 1, Vzz's sign and axis say little.", "The remaining notes are on the crystal's structure and ground state.", "The ground state's moments on plutonium are the spins alone, without the orbital moments that spin–orbit coupling brings. The real moments on plutonium, and their order, may be quite different, or they may vanish.", "The electrons with a U may settle in several states, and this is the lowest that a search found in this cell."]}, "run_times": {"this_property": ["r²SCAN+U single point with electric field gradients (24 atoms, 48 k-points, spin-polarised): 2.8 min on 16 vCPUs (Intel Xeon).", "r²SCAN+U single point (24 atoms, 48 k-points, spin-polarised): 2.4 min on 16 vCPUs (Intel Xeon).", "Together these used 82 vCPU-minutes."]}}